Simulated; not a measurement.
{"property": "binding energies and charge levels of a defect pair", "host": "wurtzite AlN", "formula": "AlN", "space_group": "P6_3mc", "defect": "Ge on a site of Al next to Zn on a site of Al", "symbol": "Ge_Al–Zn_Al", "method": "The defects' values and the gaps are calculated by DFT, and not measured. The main ones are the hybrid HSE06's, with PBE0's and r²SCAN's beside them where those were obtained. The program is the DFT code, a plane-wave PAW code, at 420 eV, with one mean-value k-point in each supercell. In every functional the cell is held at r²SCAN's lattice, and the host's sites and the distances between them are r²SCAN's. At each charge r²SCAN relaxed many starts in the small cell (sites, bonds made or broken, spins and random moves), and the best of those in the main cell. HSE06 then relaxed the best few at the charges that might be stable, with further starts where a carrier might settle on one atom. PBE0, whose gap is wider, relaxed HSE06's lowest states again. Charged cells have Kumagai and Oba's correction (Phys. Rev. B 89, 195205), by our own code, with the static permittivity. Band edges are the perfect crystal's in the same functional, a hybrid's from a coarse mesh plus r²SCAN's change to a fine one, and they aren't shifted to the measured gap. As a check of the size, r²SCAN's lowest structures were relaxed again in the large cell. There is no spin–orbit coupling, dispersion term or vibrational energy. Each run's spin is collinear and fixed. Open shells with no net spin were tried only on dangling bonds in a covalent crystal, or where some moments had turned over by themselves. Holes on separate anions were mostly tried only with parallel spins, so their net spin is undecided.", "known_error": "Against 60 measured levels of pairs, most of them in Si and none a deep one in an oxide, this method's HSE06 missed by 0.09 eV on average and by at most 0.42, so close levels or spins may be in the wrong order, and 14 of the 60 came out metastable or at or beyond a band's edge. Against 18 measured binding energies HSE06 missed by 0.21 eV on average and by at most 0.74, nearly always binding too strongly. Other functionals' values weren't checked against measurements. Levels in wide-gap oxides and nitrides are probably less sure, since they move with the share of exact exchange. The large cell moved about 95% of r²SCAN's levels and bindings by 0.09 eV or less, though it tends to move a layered host's further. Searching 61 defects again, with three times the random moves, found a lower state in HSE06 for 5 of them, by 0.2 to 0.5 eV, and at 7 of 183 stable charges.", "definitions": "The two parts are nearest neighbours of their kinds of site, and an interstitial lies beside its partner or on an atom beside it. A binding energy is the separate parts' energy less the pair's, so it's positive where they attract. At a fixed charge the parts share it in the cheapest way that their counted states allow, which may leave a hole (h⁺) or an electron (e⁻) to the crystal. At a given Fermi level each has its own stable charge, and electrons come and go at that level. A neutral defect is the lowest of its neutral state and its charged ones with their carriers given to the crystal, at the band's edge or self-trapped. Each charge has the lowest sites, shape and spin that were found for it, so a level may join states on unlike sites. Levels are thermodynamic. Stable charges, structures and unlabelled values are HSE06's. A level at or just beyond an edge is of a localised state, and may lie inside the real gap, above all where HSE06's is too narrow. Another functional's values are for the same charges, from its own valence band, and may lie outside its own gap. They're left out where no such state was obtained in it, or its lowest isn't counted. A state isn't counted if a carrier has over 30% of its weight spread on the far half of the atoms, so shallow, hydrogen-like levels are missing, and such a donor or acceptor shows as charged across the gap. Nor is one in which the host breaks down at an extreme charge, by joining its anions with more holes than the parts bring or by further atoms leaving their sites, though most that have a milder charge's shape do count, as do most pairs with v_O at +2. Such states weren't searched in full. A state's energy is its cell's less the perfect cell's, with its electrons exchanged at the valence band's top and no reservoir for its atoms. Its nearest atoms are in Å from its middle. An atom's moment is the spin in its share of the cell, which can be a neighbour's dangling bond's. A small v is a vacancy.", "notes_with_values_in_HSE06_unless_they_name_another_method": [], "band_gap_eV": {"HSE06": 5.6, "PBE0": 6.32, "r2SCAN": 4.88}, "binding_energies": {"at_fixed_charge": [{"reaction": "Ge_Al(+1) + Zn_Al(0) → Ge_Al–Zn_Al(+1)", "binding_eV": {"HSE06": 0.11, "PBE0": 0.11, "r2SCAN": 0.11, "r2SCAN_in_the_large_cell": 0.11}}, {"reaction": "Ge_Al(+1) + Zn_Al(-1) → Ge_Al–Zn_Al(0)", "binding_eV": {"HSE06": 0.6, "PBE0": 0.6, "r2SCAN": 0.6, "r2SCAN_in_the_large_cell": 0.59}}, {"reaction": "Ge_Al(-1) + Zn_Al(-1) → Ge_Al–Zn_Al(-2)", "binding_eV": {"HSE06": -0.23, "PBE0": -0.23, "r2SCAN": -0.26, "r2SCAN_in_the_large_cell": -0.27}}], "by_fermi_level_in_HSE06": [{"fermi_level": "the valence band's top", "reaction": "Ge_Al(+1) + Zn_Al(+1) + e⁻ → Ge_Al–Zn_Al(+1)", "binding_eV": {"HSE06": -0.02}}, {"fermi_level": "mid-gap", "reaction": "Ge_Al(+1) + Zn_Al(-1) → Ge_Al–Zn_Al(0)", "binding_eV": {"HSE06": 0.6}}, {"fermi_level": "the conduction band's bottom", "reaction": "Ge_Al(-1) + Zn_Al(-1) → Ge_Al–Zn_Al(-2)", "binding_eV": {"HSE06": -0.23}}], "between_neutral_defects_in_HSE06": {"binding_eV": {"HSE06": 4.94}, "with_their_carriers_in_the_crystal": []}, "further_apart_in_r2SCAN": {"charge": 0, "about": "Some pairings beyond nearest neighbours, on the nearest pair's kinds of site, each relaxed once at its spin, with no search. A negative energy means that it's bound more strongly.", "pairings": [{"sites_apart_Å": 4.37, "energy_above_the_nearest_pair_eV": {"r2SCAN": 0.19}}, {"sites_apart_Å": 4.37, "energy_above_the_nearest_pair_eV": {"r2SCAN": 0.2}}, {"sites_apart_Å": 4.37, "energy_above_the_nearest_pair_eV": {"r2SCAN": 0.21}}]}}, "stable_charges_in_HSE06": [1, 0, -2], "charge_transition_levels": [{"transition": "(+1/0)", "above_valence_band_eV": {"HSE06": 0.41, "PBE0": 0.78, "r2SCAN": 0.06, "r2SCAN_in_the_large_cell": 0.09}, "below_conduction_band_in_HSE06_eV": 5.19}, {"transition": "(0/-2)", "above_valence_band_eV": {"HSE06": 5.19, "PBE0": 5.57, "r2SCAN": 4.59, "r2SCAN_in_the_large_cell": 4.59}, "below_conduction_band_in_HSE06_eV": 0.41}], "levels_of_metastable_charges_between": [{"transition": "(-1/-2)", "above_valence_band_eV": {"HSE06": 4.71, "r2SCAN": 4.19}, "below_conduction_band_in_HSE06_eV": 0.88}], "parts_alone": {"Ge_Al": {"stable_charges_in_HSE06": [1, -1], "charge_transition_levels": [{"transition": "(+1/-1)", "above_valence_band_eV": {"HSE06": 4.77, "PBE0": 5.15, "r2SCAN": 4.16, "r2SCAN_in_the_large_cell": 4.16}, "below_conduction_band_in_HSE06_eV": 0.83}], "levels_of_metastable_charges_between": [{"transition": "(+1/0)", "above_valence_band_eV": {"HSE06": 5.24, "PBE0": 5.63, "r2SCAN": 4.56, "r2SCAN_in_the_large_cell": 4.56}, "below_conduction_band_in_HSE06_eV": 0.36}, {"transition": "(0/-1)", "above_valence_band_eV": {"HSE06": 4.3, "PBE0": 4.67, "r2SCAN": 3.76, "r2SCAN_in_the_large_cell": 3.75}, "below_conduction_band_in_HSE06_eV": 1.3}]}, "Zn_Al": {"stable_charges_in_HSE06": [1, 0, -1], "charge_transition_levels": [{"transition": "(+1/0)", "above_valence_band_eV": {"HSE06": 0.13, "PBE0": 0.48, "r2SCAN": -0.14, "r2SCAN_in_the_large_cell": -0.15}, "below_conduction_band_in_HSE06_eV": 5.47}, {"transition": "(0/-1)", "above_valence_band_eV": {"HSE06": 0.9, "PBE0": 1.27, "r2SCAN": 0.55, "r2SCAN_in_the_large_cell": 0.56}, "below_conduction_band_in_HSE06_eV": 4.7}]}}, "states": [{"method": "HSE06", "charge": 2, "stable_for_fermi_levels_eV": null, "net_spin_μB": 2, "structure": "One Ge lies on a 4-fold site of Al, with 4 N at 1.84 to 1.88 Å. One Zn lies on a 4-fold site of Al, with 4 N at 1.94 to 2.11 Å. Those two atoms are 3.11 Å apart. Its largest moments, in μB, are 0.55 on N, 0.46 on N, 0.41 on N and 0.11 on Zn.", "energy_eV": {"HSE06": -6533.606}, "of_which_Kumagai_Oba_correction_eV": 0.943}, {"method": "HSE06", "charge": 1, "stable_for_fermi_levels_eV": [0.0, 0.41], "net_spin_μB": 1, "structure": "One Ge lies on a 4-fold site of Al, with 4 N at 1.83 to 1.88 Å. One Zn lies on a 4-fold site of Al, with 4 N at 1.95 to 2.22 Å. Those two atoms are 3.15 Å apart. Its largest moments, in μB, are 0.62 on N.", "energy_eV": {"HSE06": -6533.962}, "of_which_Kumagai_Oba_correction_eV": 0.282, "nearest_atoms": ["Ge 1.57 -0.01 0.07", "Zn -1.57 0.01 -0.07", "N 0.12 -0.95 -0.53", "N 3.11 -0.89 -0.52", "N 1.56 1.77 -0.52", "N 1.57 0.00 1.95", "N -3.20 -0.96 -0.53", "N -1.55 1.91 -0.53", "N -1.55 0.00 2.15"], "next_state_found": {"method": "HSE06", "higher_by_eV": {"HSE06": 0.1}, "net_spin_μB": 1, "structure": "One Ge lies on a 4-fold site of Al, with 4 N at 1.84 to 1.88 Å. One Zn lies on a 4-fold site of Al, with 4 N at 1.95 to 2.18 Å. Those two atoms are 3.04 Å apart. Its largest moments, in μB, are 0.62 on N."}}, {"method": "HSE06", "charge": 0, "stable_for_fermi_levels_eV": [0.41, 5.19], "net_spin_μB": 0, "structure": "One Ge lies on a 4-fold site of Al, with 4 N at 1.83 to 1.88 Å. One Zn lies on a 4-fold site of Al, with 4 N at 2.00 to 2.06 Å. Those two atoms are 3.14 Å apart.", "energy_eV": {"HSE06": -6533.55}, "of_which_Kumagai_Oba_correction_eV": 0, "nearest_atoms": ["Ge 1.57 -0.01 -0.02", "Zn -1.57 0.01 0.02", "N 0.13 -0.94 -0.64", "N 1.57 1.77 -0.60", "N 3.12 -0.88 -0.60", "N 1.58 0.00 1.87", "N -3.19 -0.96 -0.64", "N -1.54 1.91 -0.64", "N -1.53 0.00 2.04"], "next_state_found": {"method": "HSE06", "higher_by_eV": {"HSE06": 0.05}, "net_spin_μB": 0, "structure": "One Ge lies on a 4-fold site of Al, with 4 N at 1.83 to 1.89 Å. One Zn lies on a 4-fold site of Al, with 4 N at 2.00 to 2.07 Å. Those two atoms are 3.11 Å apart."}}, {"method": "HSE06", "charge": -1, "stable_for_fermi_levels_eV": null, "net_spin_μB": 1, "structure": "One Ge lies on a 4-fold site of Al, with 4 N at 1.91 to 2.00 Å. One Zn lies on a 4-fold site of Al, with 4 N at 2.01 to 2.05 Å. Those two atoms are 3.25 Å apart. Its largest moments, in μB, are 0.29 on Ge, 0.15 on N, 0.15 on N and 0.13 on N.", "energy_eV": {"HSE06": -6527.892}, "of_which_Kumagai_Oba_correction_eV": 0.106}, {"method": "HSE06", "charge": -2, "stable_for_fermi_levels_eV": [5.19, 5.6], "net_spin_μB": 0, "structure": "One Ge lies on a 4-fold site of Al, with 3 N at 1.93 to 2.02 Å. One Zn lies on a 4-fold site of Al, with 4 N at 2.02 to 2.03 Å. Those two atoms are 3.10 Å apart. Of the host's other atoms, these have drawn together: Al–N from 3.08 to 1.96 Å.", "energy_eV": {"HSE06": -6523.178}, "of_which_Kumagai_Oba_correction_eV": 0.565, "nearest_atoms": ["Ge -0.78 1.34 0.02", "Zn 0.78 -1.34 -0.02", "N 0.79 0.54 -0.77", "N -0.77 3.20 -0.76", "N -2.38 0.39 -0.76", "N -0.86 -2.32 -0.68", "N 2.43 -2.32 -0.68", "N 0.79 -1.35 2.01", "N -0.75 1.32 2.77"], "next_state_found": {"method": "HSE06", "higher_by_eV": {"HSE06": 0.12}, "net_spin_μB": 0, "structure": "One Ge lies on a 4-fold site of Al, with 3 N at 1.96 to 2.01 Å. One Zn lies on a 4-fold site of Al, with 4 N at 2.01 to 2.02 Å. Those two atoms are 3.22 Å apart. Of the host's other atoms, these have drawn together: N–Al from 3.08 to 1.97 Å."}}, {"method": "HSE06", "charge": -3, "stable_for_fermi_levels_eV": null, "net_spin_μB": 1, "structure": "One Ge lies 0.36 Å from a 4-fold site of Al, with 3 N at 1.95 to 2.53 Å. One Zn lies on a 4-fold site of Al, with 4 N at 1.99 to 2.04 Å. Those two atoms are 3.18 Å apart. Of the host's other atoms, these have drawn together: Al–N from 3.08 to 1.96 Å. Its largest moments, in μB, are 0.39 on Ge and 0.12 on N.", "energy_eV": {"HSE06": -6516.756}, "of_which_Kumagai_Oba_correction_eV": 1.415}], "search": {"charges_tried": [-4, -3, -2, -1, 0, 1, 2, 3, 4], "r2SCAN_relaxations_in_the_small_cell": 445, "r2SCAN_relaxations_in_the_main_cell": 47, "HSE06_relaxations": 18}, "host_crystal": {"lattice": "relaxed in r²SCAN", "primitive_cell_Å": ["3.1066 0.0000 0.0000", "-1.5533 2.6904 0.0000", "0.0000 0.0000 4.9785"], "atoms_Å": ["Al 0.0000 1.7936 0.0010", "Al 1.5533 0.8968 2.4902", "N 0.0000 1.7936 1.9008", "N 1.5533 0.8968 4.3900"], "static_permittivity_in_r2SCAN_xx_yy_zz": [7.7, 7.7, 9.1], "supercells": {"small": {"atoms": 72, "nearest_image_Å": 9.6}, "main": {"atoms": 160, "nearest_image_Å": 12.4, "matrix": [[-4, 0, 0], [1, -2, 2], [2, 5, 0]], "k_point": [0.188, 0.145, 0.25]}, "large": {"atoms": 320, "nearest_image_Å": 15.9}}}, "run_times": ["search of many r²SCAN relaxations, four at a time, in the small cell, 13 runs (72 atoms): 402 to 855 s each on 16 vCPUs (AMD EPYC).", "r²SCAN relaxation, in the main cell, 51 runs: 26 to 271 s each on 8 vCPUs (AMD EPYC, Intel Xeon).", "HSE06 band edges, in the primitive cell (4 atoms): 8 s on 32 vCPUs (AMD EPYC).", "r²SCAN band edges, in the primitive cell, 2 runs (4 atoms): 6 to 10 s each on 32 vCPUs (AMD EPYC).", "HSE06 relaxation, in the main cell, 19 runs: 5 to 14 s each on one H100.", "r²SCAN relaxation, in the large cell: 29 s on 32 vCPUs (AMD EPYC).", "r²SCAN relaxation, in the large cell, 3 runs: 4 to 6 s each on one H100.", "PBE0 relaxation, in the main cell, 4 runs: 4 to 8 s each on one H100.", "PBE0 band edges, in the primitive cell (4 atoms): 9 s on 32 vCPUs (AMD EPYC)."]}